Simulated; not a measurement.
{"formula": "Pt2Cu2Zn7", "space_group": "Imm2", "property": "electric field gradients and quadrupole couplings", "method": {"name": "r²SCAN", "program": "dft", "known_error": "These runs use's own PAW data, which differ from the ground state's."}, "notes": ["The gradients are for atoms at rest. Vzz is the tensor's principal value of largest size. A coupling is the size of eQVzz/h, for the isotope's tabulated quadrupole moment Q (Stone, IAEA, INDC(NDS)-0833, 2021). A site's number counts its element's sites in the structure's order.", "Spin–orbit coupling is left out, which can move the gradients at and beside Pt. In our tests it moved some heavy elements' by next to nothing, and Bi's in Bi₂Se₃ by over half.", "We haven't compared a gradient at Pt with measurement, so the known error doesn't cover it."], "caution": "The crystal's structure or ground state is in some doubt; see the notes after the results.", "structure": {"cell": {"a": 4.144, "b": 10.528, "c": 7.092}, "sites": [["Pt", "4d", 0, 0.2314, 0], ["Cu", "2a", 0, 0, 0.2851], ["Cu", "2b", 0, 0.5, 0.0019], ["Zn", "2a", 0, 0, 0.9325], ["Zn", "4d", 0, 0.1275, 0.5871], ["Zn", "4d", 0, 0.3502, 0.314], ["Zn", "4d", 0, 0.3711, 0.694]], "relaxed_in": "r²SCAN", "starting_structure": "a calculated one from the Alexandria database"}, "values": {"sites": {"Pt": {"Vzz_1e21_V_per_m2": -12.6, "asymmetry": 0.8, "Vzz_axis": "towards a neighbouring Zn"}, "Cu1": {"Vzz_1e21_V_per_m2": 2.59, "asymmetry": 0.2, "isotope": "63Cu", "quadrupole_coupling_size_MHz": 13.8, "highest_NQR_line_MHz": 6.93}, "Cu2": {"Vzz_1e21_V_per_m2": 1.83, "asymmetry": 0.33, "isotope": "63Cu", "quadrupole_coupling_size_MHz": 9.76, "highest_NQR_line_MHz": 4.97}, "Zn1": {"Vzz_1e21_V_per_m2": -10.4, "asymmetry": 0.42, "isotope": "67Zn", "quadrupole_coupling_size_MHz": 30.7, "highest_NQR_line_MHz": 8.9}, "Zn2": {"Vzz_1e21_V_per_m2": 5.12, "asymmetry": 0.49, "isotope": "67Zn", "quadrupole_coupling_size_MHz": 15.1, "highest_NQR_line_MHz": 4.35}, "Zn3": {"Vzz_1e21_V_per_m2": 5.68, "asymmetry": 0.24, "isotope": "67Zn", "quadrupole_coupling_size_MHz": 16.8, "highest_NQR_line_MHz": 4.97}, "Zn4": {"Vzz_1e21_V_per_m2": -2.83, "asymmetry": 0.61, "isotope": "67Zn", "quadrupole_coupling_size_MHz": 8.34, "highest_NQR_line_MHz": 2.35}}}, "ground_state": {"method": "r²SCAN", "program": "dft", "energy_above_hull_meV_per_atom": 46, "magnetic_order": "none"}, "notes_on_the_results": {"notes": ["By Löwdin's projections in the DFT code, Pt's d orbitals hold 9.39 electrons, and dxy + dx²−y² − (dxz + dyz)/2 − dz² is +0.06, with z along the axis of Vzz. These counts move charge from anions to cations, so they compare only between sites with like neighbours, and to about 0.03 electron. A positive imbalance makes Vzz more positive, but uneven p orbitals, which aren't counted, often outweigh it.", "The gradient at Pt is what is left of large parts that cancel.", "At Cu1, Cu2, Zn1, Zn2, Zn3 and Zn4, a coarser mesh of k-points may change the gradient by up to a quarter, or by 0.04 × 10²¹ V/m² where it is small.", "The remaining notes are on the crystal's structure and ground state.", "The crystal's relaxation moved far from the starting structure."]}, "run_times": {"this_property": ["r²SCAN single point with electric field gradients (11 atoms, 1,215 k-points): 39 s on 4 vCPUs (Intel Xeon).", "r²SCAN single point with electric field gradients on a coarser k-mesh as a check (11 atoms, 576 k-points): 56 s on 4 vCPUs (Intel Xeon).", "r²SCAN single point (11 atoms, 576 k-points): 90 s on 4 vCPUs (AMD EPYC).", "Together these used 12 vCPU-minutes."]}}